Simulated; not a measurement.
{"formula": "Sc2PdPt", "space_group": "Fm-3m", "property": "relaxed structure and formation energy", "method": {"name": "r²SCAN", "program": "our DFT code", "known_error": "On alloys and other crystals with few anions or none in our tests, it missed measured formation enthalpies by 0.05 eV per atom and volumes by 1.5% on average. Its competing phases and elements may have used one too. Put on one zero, their energies agreed within 0.13 meV per atom in nine of ten, but about one magnetic run in fifty ended in another state."}, "notes": ["A learned potential took the relaxation's first steps, and DFT finished it. No distortion of lower symmetry was looked for, except any that an order of spins or orbitals brings, so the crystal may be unstable against one.", "The values with spin–orbit coupling rest on a further run, with no atom moved. All the others leave it out. In our tests on six compounds, our DFT code and VASP differed by 0.01 eV per atom on average in the coupling's effect on the formation energy.", "The hull is built from a list of measured and predicted phases of these elements, in the same method. Most of those were relaxed by a learned potential and then loosely by DFT, which in a few left the potential's cell as it was.", "In our tests the cohesive energies of 22 transition metals missed by 0.4 eV per atom on average, and a compound carries its elements' errors in proportion.", "The states at the Fermi level are averaged over about 0.1 eV.", "The formation energy is relative to hcp Sc (ferromagnetic in r²SCAN, unlike the real metal; the moments lower it by about 40 meV per atom), fcc Pd (ferromagnetic in r²SCAN, unlike the real metal; the moments lower it by about 10 meV per atom) and fcc Pt.", "Our list of phases has no other structure of this formula, so none was compared.", "The relaxed crystal is itself among the listed phases, one from the Materials Project."], "structure": {"cell": {"a": 6.572}, "sites": [["Sc", "8c", 0.25, 0.25, 0.25], ["Pd", "4a", 0, 0, 0], ["Pt", "4b", 0.5, 0.5, 0.5]], "relaxed_in": "r²SCAN", "before_relaxation": {"source": "a calculated one from the Open Quantum Materials Database", "space_group": "Fm-3m", "cell": {"a": 6.604}, "sites": [["Sc", "8c", 0.25, 0.25, 0.25], ["Pd", "4a", 0, 0, 0], ["Pt", "4b", 0.5, 0.5, 0.5]]}}, "values": {"formation_energy_eV_per_atom": -1.134, "energy_above_hull_meV_per_atom": 0, "cohesive_energy_eV_per_atom": 5.59, "band_gap_eV": 0.0, "states_at_fermi_level_per_eV_per_atom": 0.56, "unenhanced_sommerfeld_coefficient_mJ_per_K2_per_mol_of_atoms": 1.33, "density_g_per_cm3": 9.16, "volume_Å3_per_atom": 17.74, "magnetic_order": "none", "formation_energy_with_spin_orbit_eV_per_atom": -1.124, "band_gap_with_spin_orbit_eV": 0.0, "states_at_fermi_level_with_spin_orbit_per_eV_per_atom": 0.55, "dimensions_of_bonding": 3, "is_polar": false, "nearest_neighbours_Å": {"Sc–Pd": 2.85, "Sc–Pt": 2.85}, "neighbours": {"Sc": "4 Pd at 2.85 Å, 4 Pt at 2.85 Å and 6 Sc at 3.29 Å", "Pd": "8 Sc at 2.85 Å and 6 Pt at 3.29 Å", "Pt": "8 Sc at 2.85 Å and 6 Pd at 3.29 Å"}, "lowest_mixture_of_other_formulas": [{"formula": "Sc3Pd2Pt", "space_group": "P-3m1", "share_of_atoms": 0.5, "formation_energy_eV_per_atom": -1.06, "structure_is_from": "Alexandria"}, {"formula": "Sc3PdPt2", "space_group": "P-3m1", "share_of_atoms": 0.5, "formation_energy_eV_per_atom": -1.194, "structure_is_from": "Alexandria"}], "energy_above_that_mixture_meV_per_atom": -7}, "notes_on_the_results": {"notes": ["No lower state came from starting with parallel or opposed spins."]}, "run_times": {"relaxation_and_ground_state": ["The learned potential PET-MAD, first guess at the structure, which DFT may not use (4 atoms): 14 s on 4 vCPUs (Intel Xeon).", "Our DFT code, r²SCAN single point, 11 runs: from 4 s (4 atoms, 8×8×8 k-mesh, light settings) to 16 s (8 atoms, 216 k-points, spin-polarised, light settings) on 4 vCPUs (AMD EPYC), summing to 93 s.", "Our DFT code, r²SCAN relaxation, 2 runs (4 atoms, 4 steps): 7 s (8×8×8 k-mesh) and 28 s (14×14×14 k-mesh) on 4 vCPUs (AMD EPYC).", "Our DFT code, r²SCAN single point with band energies (4 atoms, 9×9×9 k-mesh, bands at 108 k-points): 8 s on 4 vCPUs (AMD EPYC).", "Our DFT code, r²SCAN single point with density of states (4 atoms, 2,000 k-points): 8 s on 4 vCPUs (AMD EPYC).", "Our DFT code, r²SCAN+SOC single point with density of states (4 atoms, 2,000 k-points): 9 s on 16 vCPUs (AMD EPYC).", "Together these used 13 vCPU-minutes."]}}